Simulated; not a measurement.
{"property": "how strain changes a point defect's energies", "host": "B2 NiAl", "formula": "NiAl", "defect": "Rh on a site of Ni", "symbol": "Rh_Ni", "method": "Plane-wave PAW DFT, in a supercell of 128 sites with 6×6×6 k-points, Methfessel–Paxton smearing of 0.2 eV and the defect's own symmetry, at 0 K and without vibrations, dispersion or spin–orbit coupling. It started on that site and was rattled and relaxed, and no other site was searched. PBEsol relaxed the atoms to 0.005 eV/Å without strain, and to 0.01 at each strain of the series. r²SCAN and RPBE each moved the atoms again, without strain. Each method has its own lattice and elastic constants, and its cutoff's middle is 390 eV in PBEsol, 570 eV in r²SCAN and 390 eV in RPBE. Each relaxed cell was searched for lower electronic states of that symmetry. A strained one starts from the unstrained structure and magnetic order, so another form may come lower under strain. Dipoles come from the stress less the perfect supercell's, averaged over the defect's own symmetry.", "known_error": "On about 4×4×4 k-points the main method (PBEsol, or RPBE in Fe, Co and Ni) missed 63 measured volumes of solutes and vacancies in elemental metals by just over 25% of their mean size on average, with every clear sign right, which narrowly fails a mark that was set beforehand. It was worst in iron and for both vacancies that were checked, whose contractions came out about twice the measured ones. No compound was checked. The series' departures from straight lines depend on the k-mesh, and are unsure.", "definitions": "Strain and stress are positive in tension. The conventional cell's a lies along x and its b in the plane of x and y, and tensors are listed as xx, yy, zz, yz, xz and xy. The elastic dipole is minus the formation energy's slope in the strain, with the atoms' chemical potentials fixed. The relaxation volume is that energy's slope in the pressure, where 1 Å³ is 6.24 meV/GPa. It's the crystal's change of volume at a fixed number of sites. An atom's listed neighbours are only its nearest, and may leave out bonds that are over about a tenth longer. Under biaxial strain the crystal is a film on the named plane with a free face, and under uniaxial stress a bar along the named direction with free sides, both by linear elasticity.", "notes": [], "host_crystal": {"space_group": "Pm-3m", "a_b_c_Å": {"PBEsol": [2.862, 2.862, 2.862], "r²SCAN": [2.864, 2.864, 2.864], "RPBE": [2.916, 2.916, 2.916]}, "volume_per_atom_Å3": {"PBEsol": 11.72, "r²SCAN": 11.74, "RPBE": 12.4}, "bulk_modulus_GPa": {"PBEsol": 173, "r²SCAN": 176, "RPBE": 149}, "elastic_constants_in_PBEsol_GPa": {"C11": 225, "C12": 147, "C44": 128}}, "structure_in_PBEsol": {"point_group_within_0.04_Å": "m-3m", "in_words": "One Rh has 8 Al at 2.52 Å, and lies on a site of Ni, which in the perfect crystal has 8 neighbours at a mean 2.48 Å.", "nearest_atoms_Å": ["Rh 0.00 0.00 0.00", "Al 1.46 1.46 1.46", "Al -1.46 1.46 1.46", "Al -1.46 -1.46 1.46", "Al 1.46 1.46 -1.46", "Al -1.46 1.46 -1.46", "Al 1.46 -1.46 1.46", "Al -1.46 -1.46 -1.46", "Al 1.46 -1.46 -1.46"]}, "Bader_charges_and_volumes_in_PBEsol": "Rh -2.54 e and 22.2 Å³; the perfect host's Al +1.74 e and 6.2 Å³; the perfect host's Ni -1.74 e and 17.2 Å³", "elastic_dipole_eV": {"PBEsol": [3.8, 3.8, 3.8, 0.0, 0.0, 0.0], "r²SCAN": [4.1, 4.1, 4.1, 0.0, 0.0, 0.0], "RPBE": [3.3, 3.3, 3.3, 0.0, 0.0, 0.0]}, "relaxation_volume_Å3": {"PBEsol": 3.6, "r²SCAN": 3.7, "RPBE": 3.5}, "slopes_of_the_formation_energy": {"meV_per_%_of_biaxial_strain": {"(0 0 1)": {"PBEsol": -27, "r²SCAN": -29, "RPBE": -22}}, "meV_per_%_of_strain_under_uniaxial_stress": {"[1 0 0]": {"PBEsol": -8, "r²SCAN": -9, "RPBE": -7}}}, "agreement_of_the_methods": "Each of the defect's volumes and slopes has 3 methods. Of the 3 that aren't close to zero, they agree on every sign, and their range is a median 24% of the largest size.", "series_in_PBEsol": {"hydrostatic_pressure": {"volume_change_%": [-1.5, 0.0, 1.5], "pressure_GPa": [2.68, 0.0, -2.5], "defect": {"change_in_formation_energy_meV": [60, 0, -55], "mean_distance_from_Rh_to_its_8_nearest_Al_Å": [2.51, 2.523, 2.536]}}, "biaxial_strain_on_(0 0 1)": {"strain_%": [-2.0, -1.0, 0.0, 1.0, 2.0], "stress_GPa": [-3.42, -1.75, 0.0, 1.86, 3.87], "volume_change_per_unit_strain": 0.69, "defect": {"change_in_formation_energy_meV": [68, 31, 0, -22, -39], "mean_distance_from_Rh_to_its_8_nearest_Al_Å": [2.512, 2.518, 2.523, 2.528, 2.534]}}, "uniaxial_stress_along_[1 0 0]": {"strain_%": [-1.0, 0.0, 1.0], "stress_GPa": [-1.16, 0.0, 1.02], "volume_change_per_unit_strain": 0.21, "defect": {"change_in_formation_energy_meV": [10, 0, -6], "mean_distance_from_Rh_to_its_8_nearest_Al_Å": [2.521, 2.523, 2.525]}}}, "run_times": ["PBEsol relaxation, in the DFT code (128 atoms): 42 s on 32 vCPUs (Intel Xeon).", "PBEsol relaxation and search for lower states of the perfect supercell, in the DFT code (128 atoms): 56 s on 32 vCPUs (AMD EPYC).", "PBEsol relaxation and search for lower states, in the DFT code (128 atoms): 167 s on 32 vCPUs (AMD EPYC 9755).", "PBEsol relaxations and searches for lower states under strain of the perfect supercell, in the DFT code, 3 runs (128 atoms): 116 to 393 s each on 32 vCPUs (AMD EPYC).", "PBEsol relaxations and searches for lower states under strain, in the DFT code, 3 runs (128 atoms): 313 to 541 s each on 32 vCPUs (AMD EPYC, AMD EPYC 9755, Intel Xeon).", "r²SCAN relaxation and search for lower states of the perfect supercell, in the DFT code (128 atoms): 123 s on 32 vCPUs (AMD EPYC).", "r²SCAN relaxation and search for lower states, in the DFT code (128 atoms): 211 s on 32 vCPUs (AMD EPYC).", "RPBE relaxation and search for lower states of the perfect supercell, in the DFT code (128 atoms): 76 s on 32 vCPUs (AMD EPYC).", "RPBE relaxation and search for lower states, in the DFT code (128 atoms): 167 s on 32 vCPUs (AMD EPYC 9755)."]}